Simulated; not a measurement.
{"formula": "Mg2Ga2Se3S2", "space_group": "P-3m1", "property": "one free layer's structure and bands, and the energy to peel it off the crystal", "method": {"name": "r²SCAN+rVV10, with HSE06 for the gap that is marked so", "program": "dft", "known_error": "In our tests its exfoliation energies lay within the wide scatter of measurements for three crystals and 35% under the one measurement for a fourth, the gaps of 11 monolayers were on average a fifth narrower than tunnelling spectra give on a substrate (which itself narrows them), and the ionisation energies of three dichalcogenides were within 0.15 eV of the usual values on a substrate, so that with the narrow gaps their affinities came out 0.4 to 0.6 eV too large, while wide-gap BN's ionisation energy was 1.5 eV too small. Those tests were all without HSE06."}, "notes": ["The layer's values leave out spin–orbit coupling.", "The shortest contact between the crystal's layers is Se–Se.", "The layer was relaxed with about 14 Å of vacuum between its images, keeping its symmetry, and wasn't tested for distortions or unstable vibrations. Its cell is converged to about 0.3% by its stress, with any steps made between relaxations in fixed cells.", "The space group and the ground state are the bulk crystal's, as are the sizes of the errors in the later notes, though their warnings about the method hold for the layer too.", "The remaining notes are on the crystal's structure and ground state.", "The gap in r²SCAN+rVV10 is typically 20 to 30% too narrow, by our tests."], "caution": "Some of these results are doubtful; see the notes after them.", "structure": {"free_layer": {"layer_group_in_its_standard_setting": "p-3m1", "cell": {"a": 3.82, "b": 3.82, "gamma": 120.0}, "columns": ["element", "x", "y", "height_Å"], "atoms": [["Mg", 0.3333, 0.6667, -1.606], ["Mg", 0.6667, 0.3333, 1.606], ["Ga", 0.6667, 0.3333, -5.08], ["Ga", 0.3333, 0.6667, 5.08], ["Se", 0.3333, 0.6667, -6.184], ["Se", 0.0, 0.0, 0.0], ["Se", 0.6667, 0.3333, 6.184], ["S", 0.6667, 0.3333, -2.893], ["S", 0.3333, 0.6667, 2.893]], "relaxed_in": "r²SCAN+rVV10"}, "bulk_crystal": {"cell": {"a": 3.82, "c": 15.666}, "sites": [["Mg", "2d", "1/3", "2/3", 0.1025], ["Ga", "2d", "1/3", "2/3", 0.6757], ["Se", "1a", 0, 0, 0], ["Se", "2d", "1/3", "2/3", 0.3948], ["S", "2d", "1/3", "2/3", 0.8153]], "relaxed_in": "r²SCAN+rVV10", "starting_structure": "a calculated one, made by putting other elements into a structure from the Materials Project or the Crystallography Open Database and relaxing it with the learned potential PET-OMat"}}, "values": {"exfoliation_energy_meV_per_Å2": 15.8, "exfoliation_energy_meV_per_atom": 22, "layer_band_gap_eV": 1.37, "layer_gap_is_direct": true, "layer_valence_top_at": "Γ", "layer_conduction_bottom_at": "Γ", "layer_band_gap_hse06_eV": 1.79, "layer_ionisation_energy_eV": 5.14, "layer_electron_affinity_eV": 3.77, "layer_magnetic_order": "none", "layer_thickness_between_outermost_nuclei_Å": 12.37, "layer_strain_when_freed_percent": 0.0, "layer_spacing_in_the_crystal_Å": 15.67, "shortest_contact_between_layers_Å": 3.97}, "ground_state": {"method": "r²SCAN+rVV10", "program": "dft", "energy_above_hull_meV_per_atom": 4, "magnetic_order": "none"}, "notes_on_the_results": {"notes": ["Where the edges lie is less sure than the gap, since other valleys may come close.", "In HSE06, by the DFT code, at the same positions and without spin–orbit coupling, the layer's gap is 1.79 eV, direct or nearly so. The crystal's gap in HSE06 is 1.59 eV."]}, "run_times": {"this_property": ["r²SCAN+rVV10 single point, 5 runs (9 atoms): from 7 s to 16 s (both of those: 72 k-points) on 4 vCPUs (AMD EPYC), summing to 49 s.", "r²SCAN+rVV10 relaxation in a fixed cell, 2 runs (9 atoms, 36 k-points, cell with vacuum): 11 s (5 steps) and 13 s (2 steps) on 4 vCPUs (AMD EPYC).", "r²SCAN+rVV10 single point with band energies, 2 runs (9 atoms, 36 k-points, cell with vacuum): 11 s (bands at 6 k-points) and 17 s (bands at 37 k-points) on 4 vCPUs (AMD EPYC).", "HSE06 single point with band energies, 2 runs (9 atoms): 24 s (98 k-points, bands at 1 k-point) and 30 s (49 k-points, bands at 4 k-points, cell with vacuum) on 16 vCPUs (AMD EPYC).", "Together these used 21 vCPU-minutes."]}}